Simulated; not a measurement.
{"formula": "In7GaO12", "space_group": "C2/c", "property": "point defect", "of": {"defect": "Mg on Ga's site"}, "method": {"name": "HSE06 supercell at one k-point, with the atoms held where r²SCAN left them after a search in PBEsol, and corrected for its size", "program": "VASP 6.6.1, with our DFT code for the band gap and the permittivities, and pydefect 0.10.1 for the correction", "known_error": "Only two deep acceptors' levels were checked, which were 0.06 and 0.13 eV deeper than measured; it binds localised holes less deeply than our study in r²SCAN, by up to 2 eV in the widest gaps."}, "notes": ["Charges from +3 to −1 were calculated, in a supercell of 80 atoms whose images lie 10.0 Å apart. There, at one mean-value k-point, away from Γ, VASP relaxed 13 defect structures with PBEsol, and then, with r²SCAN, the best at each charge that the defect held. A relaxation stops, often at its first step in the second functional, once it is predicted to gain under 4 meV more in the first or 8 meV in the second, and that gain is counted. One that runs out of steps may have up to 50 meV left. The size correction (after Kumagai and Oba) uses a static permittivity of 10.8 to 11.0 by axis.", "This Mg has no valence electron left to give once the defect's charge is −1, so at +1 the further holes are on the host's atoms, some of which may have formed a new bond. Only the nearest neighbours are listed, so longer bonds may be left out.", "The remaining notes are on the crystal's structure and ground state.", "The gap of an oxide of Zn, Cd, In or tetravalent Sn in r²SCAN is often half the real one."], "caution": "Some of these results are doubtful; see the notes after them.", "values": {"host_band_gap_eV": 2.66, "stable_charges": [1, 0, -1], "further_charges_may_be_stable": true, "transition_levels": [{"charges": "+1/0", "above_valence_band_eV": 0.37, "below_conduction_band_eV": 2.29}, {"charges": "0/-1", "above_valence_band_eV": 0.61, "below_conduction_band_eV": 2.04}]}, "structure": {"cell": {"a": 14.171, "b": 10.045, "c": 10.043, "beta": 134.84}, "sites": [["In", "4a", 0, 0, 0], ["In", "4e", 0, 0.2204, 0.25], ["In", "4e", 0, 0.7093, 0.25], ["In", "8f", 0.2148, 0.2512, 0.7178], ["In", "8f", 0.2446, 0.4973, 0.5299], ["Ga", "4b", 0, 0.5, 0], ["O", "8f", 0.0841, 0.3729, 0.4545], ["O", "8f", 0.098, 0.1341, 0.7419], ["O", "8f", 0.1269, 0.3665, 0.0392], ["O", "8f", 0.1336, 0.4155, 0.7617], ["O", "8f", 0.1346, 0.1396, 0.2293], ["O", "8f", 0.1398, 0.0983, 0.5065]], "relaxed_in": "r²SCAN", "starting_structure": "an ordered model of a disordered alloy, made by putting other elements into a structure from the Materials Project or the Crystallography Open Database and relaxing it with the learned potential PET-OMat"}, "ground_state": {"method": "r²SCAN", "program": "our DFT code", "energy_above_hull_meV_per_atom": 19, "magnetic_order": "none"}, "notes_on_the_results": {"notes": ["VASP then ran HSE06 on three of the defect's structures and on the perfect cell, with the atoms held. Those are the states that were stable in r²SCAN or might become so, and the hybrid hasn't tested any other charge. The valence-band top is the perfect cell's highest level, moved by r²SCAN's step from its k-point to the true top, and the gap of 2.7 eV is HSE06's by our DFT code.", "As the Fermi level rises through the gap, the defect's charge goes from +1 to 0, then −1. (+1/0) lies 0.37 eV above the valence-band top and 2.29 eV below the conduction-band bottom. (0/−1) lies 0.61 eV above the valence-band top and 2.04 eV below the conduction-band bottom.", "Counting from the valence-band top, the study from r²SCAN's energies, in the same gap, has (0/−1) at 0.87 eV. That study's energy at a charge of 0 isn't plain r²SCAN's, whose self-interaction tends to spread a carrier. The trapped hole's energy is taken from its orbital, as calculated in the same structure without that carrier.", "At a charge of −1, it has 6 O at 2.09 to 2.15 Å, where Ga had 6 O at 2.01 to 2.05 Å. At a charge of 0, with one unpaired electron and 61% of the atoms' spin on one O, it has 6 O at 2.05 to 2.15 Å, where Ga had 6 O at 2.01 to 2.05 Å. At a charge of +1, it has 6 O at 1.98 to 2.17 Å, where Ga had 6 O at 2.01 to 2.05 Å, and lies 0.3 Å off the site, and one O atom has moved 0.7 Å off its site.", "At a charge of +1, HSE06 leaves a force of 1.2 eV/Å, net of any in the perfect cell, on an atom, so that state might gain up to some tenths of an eV by relaxing. With self-interaction taken out, the study in r²SCAN traps a hole 0.87 eV from the valence-band top, at a charge of 0. Methods can differ by half an eV or more on such a carrier, even on one structure.", "No starting structure put a second hole into the first one's distortion, so a state with two may lie lower than any here, which would deepen its level or add one.", "In the study in r²SCAN, the last hole at a charge of +1 is bound hardly more deeply, if at all, than one that traps itself in the perfect crystal, which gains 0.38 eV with its self-interaction avoided. So it may belong or pass to the host, and that charge may not be stable. HSE06 often makes so wide a gap too narrow, by a few tenths of an eV or, in the widest, by over 2 eV, so levels may lie further from one edge or both than is given, and one just inside the true gap may be missed."]}, "run_times": {"this_property": ["Our DFT code, r²SCAN single point (40 atoms, 24 k-points): 13 s on 4 vCPUs (AMD EPYC).", "Our DFT code, HSE06 single point with band energies (40 atoms, 3×3×3 k-mesh, bands at 3 k-points): 5.2 min on 32 vCPUs (AMD EPYC).", "Our DFT code, r²SCAN single point with band energies (40 atoms, 32 k-points, bands at 4 k-points): 14 s on 16 vCPUs (AMD EPYC).", "Our DFT code, r²SCAN DFPT Γ-point phonons, permittivity and Born charges with their ground state (40 atoms, 3×3×3 k-mesh, further k-points of its own for the field's response): 6.8 min on 16 vCPUs (AMD EPYC).", "pydefect, finite-size charge corrections, 21 runs: 2 to 5 s each on 4 vCPUs (AMD EPYC), summing to 54 s.", "Its runs, timed or not, include those on the perfect crystal, and the semilocal search for the defect's structures."]}}